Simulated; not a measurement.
{"formula": "ScFe2", "space_group": "P6_3/mmc", "property": "magnetic moments under pressure", "method": {"name": "r²SCAN, from cells of slightly less and more volume with the shape and atoms relaxed, at 0 K", "program": "dft", "known_error": "In our tests of r²SCAN on three strongly magnetic metals, the net moment's fall with pressure was within 12% of the measured one in two of them, but three times too small in YFe₂, and in 29 crystals whose d ln m/d ln V was 1 or more, another meta-GGA found no magnetic order in half, and typically differed by a factor of two in the rest."}, "notes": ["The remaining notes are on the crystal's structure and ground state.", "r²SCAN puts the magnetic metals Cr, Fe and Co too low in energy beside many of their compounds, so one that has been made can seem unstable, most of all where that element is among its competing phases.", "r²SCAN can give a metal moments that are too large, or that the real one lacks, and can choose the wrong order."], "values": {"log_moment_slope_with_log_volume": 0.91, "hydrostatic_bulk_modulus_GPa": 114}, "structure": {"cell": {"a": 4.981, "c": 16.254}, "sites": [["Sc", "4e", 0, 0, 0.0935], ["Sc", "4f", "1/3", "2/3", 0.1563], ["Fe", "4f", "1/3", "2/3", 0.6243], ["Fe", "6g", 0.5, 0, 0], ["Fe", "6h", 0.8335, 0.667, 0.25]], "relaxed_in": "r²SCAN", "starting_structure": "a calculated one from the Materials Project"}, "ground_state": {"method": "r²SCAN", "program": "dft", "energy_above_hull_meV_per_atom": 8, "magnetic_order": "ferrimagnetic"}, "notes_on_the_results": {"notes": ["With 2% less and more volume (steps of 0.02 in ln V), and the shape and atoms relaxed, in the same magnetic order, the pressure changes by +2.38 and −2.19 GPa, which is a bulk modulus of 114 GPa. Each 1% of volume changes a by 0.33% and c by 0.33%.", "The integral of the spin density's size, which is 2.17 μB per atom, changes by −1.86% when squeezed and by +1.78% when stretched, so d ln m/d ln V is 0.91. The net moment changes by −0.060 and +0.059 μB per formula unit.", "The remaining notes are on the crystal's structure and ground state.", "The crystal lies 8 meV per atom above another structure of this formula, a measured one (COD 1523284) in space group Fd-3m."]}, "run_times": {"this_property": ["r²SCAN relaxation in a fixed cell, 5 runs (24 atoms, 300 k-points, spin-polarised): from 30 s (1 step) to 1.7 min (3 steps) on 16 vCPUs (Intel Xeon), summing to 5.0 min."]}}